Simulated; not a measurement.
{"formula": "Ti3NiGa2", "space_group": "P4/mmm", "property": "altermagnetism and spin splitting", "method": {"name": "r²SCAN", "program": "dft", "known_error": "Its classing of a given order agreed with a second analysis for all 137 antiferromagnets in our tests, so it is as sure as the calculated order and structure."}, "caution": "The crystal's structure or ground state is in some doubt; see the notes after the results.", "structure": {"cell": {"a": 2.775, "c": 11.493}, "sites": [["Ti", "1a", 0, 0, 0], ["Ti", "2g", 0, 0, 0.3492], ["Ni", "1d", 0.5, 0.5, 0.5], ["Ga", "2h", 0.5, 0.5, 0.1734]], "relaxed_in": "r²SCAN", "starting_structure": "a calculated one from the Alexandria database"}, "values": {"is_altermagnet": false, "largest_spin_moment_within_a_sphere_μB": 0.47}, "ground_state": {"method": "r²SCAN", "program": "dft", "energy_above_hull_meV_per_atom": 72, "magnetic_order": "antiferromagnetic", "kind_of_order_is_decided_in_this_method": false}, "notes_on_the_results": {"notes": ["In the calculated order, spins are parallel out to 7.85 Å, and opposed in all of the Ti2–Ti2 pairs at 8.03 Å and in none of the Ni–Ti2 pairs at 8.28 Å. An element's sites are numbered as they come in the structure. The real crystal's pattern can be another.", "It isn't an altermagnet, since a translation takes one spin's atoms to the other's, which makes the two spins' bands the same at every k-point. None of the orders that were searched is one.", "The remaining notes are on the crystal's structure and ground state.", "The magnetic order is undecided, since the lowest states are too close to rank with confidence. DFT often gives a metal weak moments that the real one lacks, so this one's may not be real."]}}